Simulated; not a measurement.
{"formula": "LaMgAgSn2", "space_group": "I-4m2", "property": "Bader charges", "method": {"name": "r²SCAN, with Bader's analysis of the density", "program": "our DFT code", "known_error": "In our tests on over 100 crystals, our DFT code's and VASP's mean charges of an element differed by 0.01 e in the median, and by about 0.3 e at most, in perchlorates, where our DFT code's match a calculation with all the electrons."}, "notes": ["A Bader charge is not an oxidation state: in a salt it's usually smaller, and in an alloy it also counts how the atoms share the space.", "Our own script averages the atoms' charges, and gives any maximum of the density on a bond between two like atoms of a non-metal or metalloid to those atoms.", "Electrons between the atoms, as in an electride, count as an atom's unless the density has a maximum there.", "The values leave out spin–orbit coupling."], "values": {"mean_charges_e": {"La": 1.47, "Mg": 1.52, "Ag": -0.61, "Sn": -1.19}, "mean_basin_volumes_Å3": {"La": 25.9, "Mg": 7.1, "Ag": 25.6, "Sn": 34.6}}, "structure": {"cell": {"a": 4.544, "c": 12.374}, "sites": [["La", "2a", 0, 0, 0], ["Mg", "2c", 0, 0.5, 0.25], ["Ag", "2d", 0, 0.5, 0.75], ["Sn", "4e", 0, 0, 0.3863]], "relaxed_in": "r²SCAN", "starting_structure": "a calculated one from the Alexandria database"}, "ground_state": {"method": "r²SCAN", "program": "our DFT code", "energy_above_hull_meV_per_atom": 41, "magnetic_order": "none"}, "run_times": {"this_property": ["Our DFT code, r²SCAN single point with Bader charges (5 atoms, 800 k-points): 18 s on 4 vCPUs (AMD EPYC)."]}}